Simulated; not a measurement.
{"formula": "C13H15Cl2NO3Ru", "space_group": "P-1", "property": "orbital make-up of the electronic states", "method": {"name": "r²SCAN+rVV10, with Löwdin's projections of the states", "program": "our DFT code", "known_error": "In our tests on 61 crystals, our DFT code and VASP agreed within 0.05 eV on a centre and 1 point on a share nine times in ten, but another choice of orbitals often changes a share by 10 to 60% of itself, and typically moves a centre by 0.1 eV, or by 0.3 for an early metal's d and 0.7 for a metal's p."}, "notes": ["Our DFT code projects the states on free atoms' orbitals, made orthogonal by Löwdin's method, and our own script averages over energy, so counts and shares are approximate.", "A shell's centre is the mean energy of the middle 80% of its filled states, over all its element's atoms, and its marks are the means around their 10% and 90% points. Its count includes its share of the bonds, so a formally empty shell has one too.", "Energies are from the valence-band top, and states are counted down to −12 eV. A shell may have gaps between its marks, so its centre is a mean and needn't be a level. Weight in a distant band can pull a mark far out, and the centre too.", "The shares of the highest filled and the lowest empty state are means over any states that are degenerate with them. Those within 0.3 eV can differ, since a flatter band nearby can outweigh that state.", "The rest of the states lies in shells that aren't named, such as most elements' outer s, or in no orbital, as between the atoms. Most metals' empty p shells aren't projected on, so their neighbours' counts and shares take in part of that weight.", "The remaining notes are on the crystal's structure and ground state.", "In a crystal of molecules, the gap in r²SCAN+rVV10 was typically 35 to 45% narrower than by G₀W₀ in our tests."], "caution": "Some of these results are doubtful; see the notes after them.", "values": {"filled_shells": {"N 2p": {"electrons_per_atom": 4.0, "centre_eV": -6.44, "lower_mark_eV": -9.4, "upper_mark_eV": -2.6}, "H 1s": {"electrons_per_atom": 0.6, "centre_eV": -6.54, "lower_mark_eV": -10.2, "upper_mark_eV": -3.6}, "Ru 4d": {"electrons_per_atom": 6.7, "centre_eV": -1.46, "lower_mark_eV": -4.9, "upper_mark_eV": -0.1}, "C 2p": {"electrons_per_atom": 2.8, "centre_eV": -5.28, "lower_mark_eV": -9.9, "upper_mark_eV": -1.5}, "O 2p": {"electrons_per_atom": 4.8, "centre_eV": -4.15, "lower_mark_eV": -8.4, "upper_mark_eV": -1.2}, "Cl 3p": {"electrons_per_atom": 5.5, "centre_eV": -2.3, "lower_mark_eV": -3.7, "upper_mark_eV": -0.8}}, "shares_within_0.3_eV_of_the_valence_band_top_percent": {"Ru 4d": 56, "Cl 3p": 20, "C 2p": 18, "N 2p": 3, "H 1s": 1, "O 2p": 1, "the rest": 2}, "shares_within_0.3_eV_of_the_conduction_band_bottom_percent": {"Ru 4d": 46, "C 2p": 34, "Cl 3p": 9, "O 2p": 2, "N 2p": 2, "H 1s": 1, "the rest": 5}, "shares_of_the_highest_filled_state_percent": {"Ru 4d": 48, "C 2p": 25, "Cl 3p": 19, "N 2p": 4, "O 2p": 1, "the rest": 2}, "shares_of_the_lowest_empty_state_percent": {"Ru 4d": 49, "C 2p": 31, "Cl 3p": 10, "H 1s": 2, "O 2p": 1, "the rest": 6}}, "structure": {"cell": {"a": 7.943, "b": 8.362, "c": 11.314, "alpha": 84.5, "beta": 80.72, "gamma": 76.08}, "sites": [["N", "2i", 0.2216, 0.0315, 0.1288], ["H", "2i", -0.0226, 0.2078, 0.2876], ["H", "2i", 0.0336, 0.3374, 0.4605], ["H", "2i", 0.0958, 0.1043, 0.7196], ["H", "2i", 0.1197, 0.4958, 0.0444], ["H", "2i", 0.1223, 0.2596, 0.8881], ["H", "2i", 0.1, 0.0867, 0.1063], ["H", "2i", 0.1746, 0.8093, 0.3845], ["H", "2i", 0.2661, 0.6393, 0.8153], ["H", "2i", 0.2526, 0.4783, 0.647], ["H", "2i", 0.3136, 0.0545, 0.059], ["H", "2i", 0.3432, 0.4495, 0.8267], ["H", "2i", 0.381, 0.4117, 0.1471], ["H", "2i", 0.4074, 0.572, 0.3185], ["H", "2i", 0.4177, 0.8766, 0.6203], ["H", "2i", 0.4726, 1.0029, 0.7972], ["Ru", "2i", 0.2327, 0.7707, 0.1254], ["C", "2i", 0.0023, 0.7841, 0.2577], ["C", "2i", 0.0127, 0.3045, 0.8384], ["C", "2i", 0.1233, 0.5564, 0.1241], ["C", "2i", 0.1095, 0.1867, 0.3092], ["C", "2i", 0.141, 0.2588, 0.4066], ["C", "2i", 0.1538, 0.7353, 0.317], ["C", "2i", 0.2498, 0.0953, 0.235], ["C", "2i", 0.2724, 0.5087, 0.1822], ["C", "2i", 0.2875, 0.5987, 0.2792], ["C", "2i", 0.312, 0.2371, 0.4312], ["C", "2i", 0.354, 0.3202, 0.5289], ["C", "2i", 0.4203, 0.0692, 0.2611], ["C", "2i", 0.4505, 0.1394, 0.3589], ["O", "2i", 0.2183, 0.4321, 0.5787], ["O", "2i", 0.2909, 0.5387, 0.7724], ["O", "2i", 0.4989, 0.2897, 0.5599], ["Cl", "2i", 0.1915, 0.8568, 0.9176], ["Cl", "2i", 0.4564, 0.2487, 0.9434]], "relaxed_in": "r²SCAN+rVV10", "starting_structure": "a measured one from the Crystallography Open Database"}, "ground_state": {"method": "r²SCAN+rVV10", "program": "our DFT code", "energy_above_hull_meV_per_atom": 167, "magnetic_order": "none"}, "notes_on_the_results": {"notes": ["What a shell has below the lowest energy that is counted, as in the 2s bands of N, O and F, is left out, so its count can be short. That limit may run through a band here, so the marks and centres of H 1s may depend on it.", "The remaining notes are on the crystal's structure and ground state.", "Its volume ends 7% smaller than in the measured structure from which it began. The calculation leaves out thermal and zero-point expansion."]}, "run_times": {"this_property": ["Our DFT code, r²SCAN+rVV10 single point with density of states (70 atoms, 36 k-points, 280-point k-mesh for the density of states): 5.2 min on 16 vCPUs (Intel Xeon)."]}}